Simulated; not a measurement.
{"formula": "K2FeP2O7", "space_group": "P-42_1m", "property": "magnetic ground state among collinear orders", "method": {"name": "r²SCAN+U (U = 2.5 eV on Fe)", "program": "dft", "known_error": "On oxides and halides with a U in our tests, it told rightly whether a magnet has a net moment or is an antiferromagnet in 158 of 184, missed measured ordered moments by 0.3 μB on average, and gave an order to 10 of 11 that really have none. Its competing phases and elements may have used one too. Put on one zero, their energies agreed within 0.13 meV per atom in nine of ten, but about one magnetic run in fifty ended in another state."}, "notes": ["The moments are spins alone, and a site's is that within a sphere whose radius is about 0.4 of its atom's shortest bond.", "A label such as O3 counts that element's sites, in the structure's order.", "In our tests on oxides, the gap in r²SCAN with a U missed measured ones by 0.5 eV on average, and was about as often too wide as too narrow."], "caution": "Some of these results are doubtful; see the notes after them.", "values": {"magnetic_order": "antiferromagnetic", "kind_of_order_is_decided_in_this_method": true, "net_moment_μB_per_formula_unit": 0.0, "site_moments_μB": {"Fe": [3.38, -3.38], "O3": [0.03, -0.03]}, "list_of_orders": [{"order": "spins opposed in all of the Fe–Fe pairs at 5.51 Å and all at 5.74 Å", "energy_meV_per_magnetic_atom": -3.4}, {"order": "the ground state's order (spins opposed in none of the Fe–Fe pairs at 5.51 Å and all at 5.74 Å)", "energy_meV_per_magnetic_atom": -3.4}, {"order": "spins opposed in none of the Fe–Fe pairs at 5.51 Å and half at 5.74 Å", "energy_meV_per_magnetic_atom": -1.8}, {"order": "spins opposed in all of the Fe–Fe pairs at 5.51 Å and half at 5.74 Å", "energy_meV_per_magnetic_atom": -1.8}, {"order": "parallel spins", "energy_meV_per_magnetic_atom": 0}]}, "structure": {"cell": {"a": 8.118, "c": 5.511}, "sites": [["K", "4e", 0.1656, 0.6656, 0.4897], ["Fe", "2a", 0, 0, 0], ["P", "4e", 0.3665, 0.8665, 0.0389], ["O", "2c", 0, 0.5, 0.863], ["O", "4e", 0.3643, 0.8643, 0.7675], ["O", "8f", 0.0763, 0.2068, 0.8385]], "relaxed_in": "r²SCAN+U (U = 2.5 eV on Fe)", "starting_structure": "a measured one from the Crystallography Open Database"}, "ground_state": {"method": "r²SCAN+U", "program": "dft", "energy_above_hull_meV_per_atom": 0}, "notes_on_the_results": {"notes": ["By their coarse meshes of k-points, the list's energies can be several meV off.", "Learned potentials relaxed some other structures of this formula and put them higher, and DFT didn't calculate them, so one may still be lower.", "Spins are parallel out to 5.51 Å, and opposed in all of the Fe–Fe pairs at 5.74 Å and in all at 7.96 Å. The spins form alternating (100) layers, 4.1 Å apart.", "This is the lowest state found from seven collinear starts. The list's distances and energies, per Fe, are from rougher runs with fewer k-points, on the structure relaxed from parallel spins. With the full k-points, and relaxed only where that promised a gain, this state lies 3.4 meV per Fe below parallel spins. Relaxing this order promised next to no gain, so its structure is the one to which the parallel start relaxed. The list leaves out further states, from 0.0 up.", "The electrons with a U may settle in several states, and this is the lowest that a search found in this cell."]}}